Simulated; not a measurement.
{"formula": "SrGdCuSe2S", "space_group": "Cmcm", "property": "Bader charges", "method": {"name": "r²SCAN, with Bader's analysis of the density", "program": "our DFT code", "known_error": "In our tests on over 100 crystals, our DFT code's and VASP's mean charges of an element differed by 0.01 e in the median, and by about 0.3 e at most, in perchlorates, where our DFT code's match a calculation with all the electrons."}, "notes": ["A Bader charge is not an oxidation state: in a salt it's usually smaller, and in an alloy it also counts how the atoms share the space.", "Our own script averages the atoms' charges, and gives any maximum of the density on a bond between two like atoms of a non-metal or metalloid to those atoms.", "The remaining notes are on the crystal's structure and ground state.", "The gap in r²SCAN is typically 20 to 30% too narrow, by our tests.", "r²SCAN can choose the wrong magnetic order, or give one to a crystal that really has none."], "values": {"mean_charges_e": {"Sr": 1.54, "Gd": 1.85, "Cu": 0.34, "Se": -1.23, "S": -1.28}, "mean_basin_volumes_Å3": {"Sr": 19.2, "Gd": 16.6, "Cu": 14.2, "Se": 32.6, "S": 26.6}}, "structure": {"cell": {"a": 4.062, "b": 13.406, "c": 10.414}, "sites": [["Sr", "4c", 0, 0.2616, 0.25], ["Gd", "4a", 0, 0, 0], ["Cu", "4c", 0, 0.5255, 0.25], ["Se", "8f", 0, 0.3577, 0.5685], ["S", "4c", 0, 0.9292, 0.25]], "relaxed_in": "r²SCAN", "starting_structure": "a calculated one from the Open Quantum Materials Database"}, "ground_state": {"method": "r²SCAN", "program": "our DFT code", "energy_above_hull_meV_per_atom": 0, "magnetic_order": "antiferromagnetic"}, "run_times": {"this_property": ["Our DFT code, r²SCAN single point with Bader charges (12 atoms, 144 k-points, spin-polarised): 45 s on 16 vCPUs (Intel Xeon)."]}}